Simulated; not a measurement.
{"formula": "Ca2PtRhO6", "space_group": "C2/m", "property": "band gap and magnetic moments under pressure", "method": {"name": "r²SCAN, from cells of slightly less and more volume with the shape and atoms relaxed, at 0 K", "program": "dft", "known_error": "In our tests of r²SCAN on nine mostly stiff crystals without moments, the gap's dE/d ln V was on average 1.0 eV from the measured one and its dE/dP 7 meV per GPa, though a soft crystal's error per GPa can be many times that, and those tests say nothing of a magnet's slopes."}, "notes": ["The slopes leave out spin–orbit coupling, which can change them.", "The remaining notes are on the crystal's structure and ground state.", "The magnetic orders were compared without spin–orbit coupling, which is strong on Rh, and can change which is lowest.", "r²SCAN can choose the wrong magnetic order, or give one to a crystal that really has none."], "caution": "Some of these results are doubtful; see the notes after them.", "structure": {"cell": {"a": 9.874, "b": 3.126, "c": 7.289, "beta": 90.42}, "sites": [["Ca", "4i", 0.2489, 0, 0.2572], ["Pt", "2a", 0, 0, 0], ["Rh", "2c", 0, 0, 0.5], ["O", "4i", 0.0776, 0, 0.7475], ["O", "4i", 0.3703, 0, 0.9554], ["O", "4i", 0.3727, 0, 0.5513]], "relaxed_in": "r²SCAN", "starting_structure": "a calculated one, made by putting other elements into a structure from the Materials Project or the Crystallography Open Database and relaxing it with the learned potential PET-OMat"}, "values": {"gap_slope_with_pressure_meV_per_GPa": -2.0, "gap_slope_with_log_volume_eV": 0.35, "least_direct_gap_slope_with_log_volume_eV": 0.48, "log_moment_slope_with_log_volume": 0.27, "hydrostatic_bulk_modulus_GPa": 171}, "ground_state": {"method": "r²SCAN", "program": "dft", "energy_above_hull_meV_per_atom": 0, "band_gap_eV": 0.22, "band_gap_with_spin_orbit_eV": 0.23, "magnetic_order": "antiferromagnetic"}, "notes_on_the_results": {"notes": ["With 1% less and more volume (steps of 0.01 in ln V), and the shape and atoms relaxed, in the same magnetic order, the pressure changes by +1.75 and −1.67 GPa, which is a bulk modulus of 171 GPa. Each 1% of volume changes a by 0.46%, b by 0.28% and c by 0.26%, and the angles too.", "The r²SCAN gap changes by −4 meV when squeezed and by +3 meV when stretched, so dE/d ln V is 0.35 eV and dE/dP is −2.0 meV per GPa.", "The least direct gap changes by −5 meV when squeezed and by +4 meV when stretched, so its dE/d ln V is 0.48 eV and its dE/dP is −2.8 meV per GPa.", "The integral of the spin density's size, which is 0.10 μB per atom, changes by −0.28% when squeezed and by +0.27% when stretched, so d ln m/d ln V is 0.27.", "A slope of under 1 eV in the volume is within the method's error, so even its sign is unsure.", "The remaining notes are on the crystal's structure and ground state.", "Without a U, the gap in r²SCAN of a compound with moments on an open d shell can be several times too narrow."]}, "run_times": {"this_property": ["r²SCAN relaxation in a fixed cell, 7 runs (20 atoms, 192 k-points, spin-polarised): from 24 s (2 steps) to 44 s (4 steps) on 16 vCPUs (AMD EPYC), summing to 4.1 min.", "r²SCAN single point with band energies, 3 runs (20 atoms, 192 k-points, bands at 179 k-points, spin-polarised): 42 to 46 s each on 16 vCPUs (AMD EPYC), summing to 2.2 min.", "Together these used 1.7 vCPU-hours."]}}